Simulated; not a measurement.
{"formula": "Ca5GeBr12", "space_group": "C2/m", "property": "refractive index and optical absorption", "method": {"name": "r²SCAN+rVV10 by independent particles, moved to HSE06's gap, without excitons, local fields, phonons or spin–orbit coupling", "program": "dft", "known_error": "In our tests on 54 crystals with direct gaps over 1.2 eV, it missed the refractive index measured below the gap by 3% on average, while Abbe numbers were about a quarter too high, and absorption near the edge was often only half the measured."}, "notes": ["Local fields would lower the index and the absorption most for light polarised perpendicular to its layers. In our tests on four layered semiconductors, that index less the one within the layers was 0.2 to 0.6 too high, so a large birefringence may be half the real one, and a small one many times too small or of the wrong sign.", "The onsets rest on HSE06's gap, which is too narrow in such halides, and leave out excitons, which lower a real edge and so take back part of that error. In our tests on five, that gap lay from 1.5 eV under the measured edge of absorption to 0.3 above it.", "Coordinates of k are in the reciprocal axes of the conventional cell.", "The remaining notes are on the crystal's structure and ground state.", "The gap of a halide in r²SCAN+rVV10 is typically 25 to 35% too narrow, by our tests."], "structure": {"cell": {"a": 7.259, "b": 12.573, "c": 12.726, "beta": 100.96}, "sites": [["Ca", "2a", 0, 0, 0], ["Ca", "4g", 0, 0.3334, 0], ["Ca", "4h", 0, 0.1667, 0.5], ["Ge", "2d", 0, 0.5, 0.5], ["Br", "4i", 0.2156, 0, 0.6239], ["Br", "4i", 0.375, 0, 0.1256], ["Br", "8j", 0.2041, 0.3372, 0.6239], ["Br", "8j", 0.1245, 0.1668, 0.8737]], "relaxed_in": "r²SCAN+rVV10", "starting_structure": "a calculated one from the Alexandria database"}, "values": {"refractive_index_at_long_wavelengths": 1.88, "electronic_permittivity": 3.55, "refractive_index_at_589_nm": 1.94, "refractive_index_at_589_nm_by_polarisation": {"perpendicular to the ab plane": 1.9, "along a": 1.95, "along b": 1.95}, "birefringence_at_long_wavelengths": 0.049, "birefringence_at_589_nm": 0.055, "abbe_number": 23, "onset_of_direct_absorption_at_1_per_μm_eV": 4.49, "onset_above_band_gap_eV": 0.0, "onset_of_direct_absorption_at_10_per_μm_eV": 4.78, "direct_absorption_at_589_nm_per_μm": 0, "efficiency_of_an_ideal_solar_cell_0.5_μm_thick_by_direct_absorption_percent": 0.0}, "ground_state": {"method": "r²SCAN+rVV10", "program": "dft", "energy_above_hull_meV_per_atom": 3, "magnetic_order": "none"}, "notes_on_the_results": {"notes": ["Every transition is moved up by 0.57 eV, which makes the least direct gap 4.49 eV, as in HSE06. That is also its band gap. The calculated cell is nearly 3 copies of a smaller one, whose bands it folds together, so the least direct gap here may be an indirect gap of that smaller cell.", "The transition across r²SCAN+rVV10's least direct gap, at the zone-boundary point k = (0, 0, 0.5) in this cell's folded zone, is allowed: its Kane energy 2|p|²/m is 1.14 eV, as a mean over polarisations.", "Some polarisation reaches 1 per μm at 4.49 eV, and at 4.74 eV all of them do, a spread of 0.24 eV. The first polarisation lies perpendicular to the ab plane and the last along a, 90° apart.", "Up to 11 eV, the mean ε₂, smoothed by 0.1 eV, has peaks of 5.3 at 5.0 eV, 4.7 at 6.2 eV, 4.3 at 6.9 eV and 5.0 at 8.6 eV."]}, "run_times": {"this_property": ["HSE06 single point with band energies (18 atoms, 12 k-points, bands at 4 k-points): 34 s on 16 vCPUs (Intel Xeon).", "r²SCAN+rVV10 single point with independent-particle optics (18 atoms, 40 k-points, 20-point k-mesh for the optics, 198 bands, k·p interpolation between the k-points): 45 s on 16 vCPUs (Intel Xeon).", "r²SCAN+rVV10 single point with independent-particle optics (18 atoms, 40 k-points, 1 k-point for the optics, 72 empty bands): 26 s on 16 vCPUs (Intel Xeon).", "Together these used 28 vCPU-minutes."]}}